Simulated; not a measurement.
{"formula": "RbBaF6", "space_group": "Pm-3", "property": "a calculation that gave no result", "of": {"calculation": "magnetocrystalline anisotropy", "settings": {"functional": "r2SCAN", "self-consistent": false}}, "method": {"name": "magnetocrystalline anisotropy, for the crystal as relaxed in r²SCAN", "program": "dft"}, "notes": ["The remaining notes are on the crystal's structure and ground state.", "Where the moments lie on non-metals, the gap in r²SCAN can be far narrower than a hybrid functional's.", "r²SCAN can choose the wrong magnetic order, or give one to a crystal that really has none."], "structure": {"cell": {"a": 5.133}, "sites": [["Rb", "1a", 0, 0, 0], ["Ba", "1b", 0.5, 0.5, 0.5], ["F", "6f", 0.3087, 0, 0.5]], "relaxed_in": "r²SCAN", "starting_structure": "a calculated one from the Alexandria database"}, "ground_state": {"method": "r²SCAN", "program": "dft", "energy_above_hull_meV_per_atom": 0, "magnetic_order": "antiferromagnetic"}, "notes_on_the_results": {"notes": ["The anisotropy is not settled, since the spins' response to spin–orbit coupling comes out unstable. An unstable response may be the method's fault, or the calculated collinear order may be no minimum."]}, "run_times": {"this_calculation": ["r²SCAN single point with force-theorem magnetic anisotropy, stopped by an error, 3 runs (16 atoms, 4×4×4 k-mesh, spin-polarised): 11 to 14 s each on 16 vCPUs (AMD EPYC), summing to 39 s."]}}